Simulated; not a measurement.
{"formula": "RbCoRhS3", "space_group": "P2_1/m", "property": "band gap", "method": {"name": "HSE06, without phonons or spin–orbit coupling", "program": "dft", "known_error": "In our tests on 44 magnetic insulators of 3d metals, HSE06 missed the measured gap, mostly an edge of absorption, by 0.7 eV on average, and was usually too wide."}, "notes": ["Whether the gap is direct is judged in the zone of the magnetic cell, which is twice as large as the crystal's primitive cell and folds its bands.", "HSE06 can open a false gap in a magnetic chalcogenide, pnictide or intermetallic compound of V, Cr, Fe, Co or Ni that is really a metal, or make a real gap far too wide: in one of our tests three times the measured one.", "The remaining notes are on the crystal's structure and ground state.", "A non-collinear magnetic order, of which none was calculated, may be lower.", "r²SCAN's large moments can open a gap in a chalcogenide or pnictide of Fe, Co or Ni that is really a metal, as FeSe is, though a real gap may also be over twice as wide.", "r²SCAN can choose the wrong magnetic order, or give one to a crystal that really has none."], "caution": "The crystal's structure or ground state is in some doubt; see the notes after the results.", "structure": {"cell": {"a": 8.352, "b": 3.648, "c": 9.323, "beta": 115.1}, "sites": [["Rb", "2e", 0.2346, 0.25, 0.2524], ["Co", "2e", 0.0846, 0.25, 0.5998], ["Rh", "2e", 0.6715, 0.25, 0.1511], ["S", "2e", 0.1354, 0.25, 0.8548], ["S", "2e", 0.5226, 0.25, 0.8723], ["S", "2e", 0.7784, 0.25, 0.4425]], "relaxed_in": "r²SCAN", "starting_structure": "a calculated one from the Alexandria database"}, "values": {"band_gap_eV": 2.16, "gap_type": "indirect", "least_direct_gap_eV": 2.25}, "ground_state": {"method": "r²SCAN", "program": "dft", "energy_above_hull_meV_per_atom": 12, "band_gap_eV": 0.7, "magnetic_order": "antiferromagnetic"}, "notes_on_the_results": {"notes": ["The remaining notes are on the crystal's structure and ground state.", "In its magnetic order, a distortion strains the crystal by up to 1.4% and shifts atoms by up to 0.06 Å, which is averaged out in the structure that is given."]}, "run_times": {"this_property": ["HSE06 single point with band energies (24 atoms, 18 k-points, bands at 8 k-points, spin-polarised): 2.6 min on 32 vCPUs (Intel Xeon)."]}}